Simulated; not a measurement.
{"formula": "Rb2MoO4", "space_group": "C2/m", "property": "infrared spectrum", "method": {"name": "r²SCAN, from the harmonic vibrations at Γ and the Born charges", "program": "dft", "known_error": "In our tests of r²SCAN on 200 measured infrared and Raman lines of 41 crystals, half of the frequencies were within 1.6% and nine in ten within 7%, soft ones worst, but no intensity was compared with a measurement."}, "notes": ["By symmetry, the optical modes are 13Ag + 8Bg, seen in Raman spectra alone; and 7Au + 11Bu, seen in infrared spectra alone.", "Only a few kinds of bond are examined in naming a mode's motion, so it may also stretch others.", "The lines are at their harmonic, transverse frequencies. Stability away from Γ wasn't calculated. Intensities are areas, averaged over directions and for a mole of the formula as it's written. A relative one has the largest as 100, and is null where symmetry forbids the line. Brackets give the direction of the field that is absorbed. Only the main shares of the kinetic energy are given.", "The remaining notes are on the crystal's structure and ground state.", "In a wide-gap oxide of Ti, V, Nb, Ta, Mo or W, the gap in r²SCAN is typically 0 to 15% below the measured edge of absorption, by our tests."], "caution": "Some of these results are doubtful; see the notes after them.", "structure": {"cell": {"a": 12.849, "b": 6.233, "c": 7.853, "beta": 115.66}, "sites": [["Rb", "4i", 0.012, 0, 0.2381], ["Rb", "4i", 0.3441, 0, 0.2547], ["Mo", "4i", 0.3258, 0, 0.7783], ["O", "4i", 0.1754, 0, 0.6282], ["O", "4i", 0.4093, 0, 0.6483], ["O", "8j", 0.1421, 0.2682, 0.078]], "relaxed_in": "r²SCAN", "starting_structure": "a measured one from the Crystallography Open Database"}, "values": {"infrared_active_lines": 18, "strongest_line_cm-1": 832, "its_intensity_km_per_mol": 755, "total_intensity_km_per_mol": 2584, "highest_polar_longitudinal_frequency_cm-1": 907, "lines": [{"frequency_cm-1": 43, "symmetry": "Bg", "relative_intensity": null, "raman_active": true, "kinetic_energy": "Rb 71%, O 15%"}, {"frequency_cm-1": 45, "symmetry": "Ag", "relative_intensity": null, "raman_active": true, "kinetic_energy": "Rb 55%, Mo 24%, O 21%"}, {"frequency_cm-1": 59, "symmetry": "Ag", "relative_intensity": null, "raman_active": true, "kinetic_energy": "Rb 47%, Mo 35%, O 18%"}, {"frequency_cm-1": 62, "symmetry": "Au (∥ b)", "relative_intensity": 5, "raman_active": false, "kinetic_energy": "O 51%, Rb 37%"}, {"frequency_cm-1": 67, "symmetry": "Bg", "relative_intensity": null, "raman_active": true, "kinetic_energy": "Rb 71%, O 26%"}, {"frequency_cm-1": 72, "symmetry": "Bu (⊥ b)", "relative_intensity": 0, "raman_active": false, "kinetic_energy": "Rb 93%"}, {"frequency_cm-1": 74, "symmetry": "Ag", "relative_intensity": null, "raman_active": true, "kinetic_energy": "Rb 82%"}, {"frequency_cm-1": 75, "symmetry": "Au (∥ b)", "relative_intensity": 1, "raman_active": false, "kinetic_energy": "Rb 75%, O 24%"}, {"frequency_cm-1": 79, "symmetry": "Bg", "relative_intensity": null, "raman_active": true, "kinetic_energy": "O 50%, Mo 39%", "motion": "shifts MoO₄ groups"}, {"frequency_cm-1": 92, "symmetry": "Bu (⊥ b)", "relative_intensity": 1, "raman_active": false, "kinetic_energy": "Rb 93%"}, {"frequency_cm-1": 97, "symmetry": "Ag", "relative_intensity": null, "raman_active": true, "kinetic_energy": "Rb 77%"}, {"frequency_cm-1": 104, "symmetry": "Bg", "relative_intensity": null, "raman_active": true, "kinetic_energy": "O 73%, Rb 27%", "motion": "turns MoO₄ groups"}, {"frequency_cm-1": 109, "symmetry": "Bu (⊥ b)", "relative_intensity": 9, "raman_active": false, "kinetic_energy": "Rb 52%, Mo 27%, O 20%"}, {"frequency_cm-1": 110, "symmetry": "Ag", "relative_intensity": null, "raman_active": true, "kinetic_energy": "Rb 68%, O 17%"}, {"frequency_cm-1": 116, "symmetry": "Au (∥ b)", "relative_intensity": 5, "raman_active": false, "kinetic_energy": "O 67%, Rb 22%", "motion": "turns MoO₄ groups"}, {"frequency_cm-1": 116, "symmetry": "Bu (⊥ b)", "relative_intensity": 9, "raman_active": false, "kinetic_energy": "Rb 51%, Mo 30%, O 19%"}, {"frequency_cm-1": 119, "symmetry": "Bg", "relative_intensity": null, "raman_active": true, "kinetic_energy": "O 77%, Rb 20%", "motion": "turns MoO₄ groups"}, {"frequency_cm-1": 120, "symmetry": "Ag", "relative_intensity": null, "raman_active": true, "kinetic_energy": "Rb 55%, Mo 28%, O 17%"}, {"frequency_cm-1": 142, "symmetry": "Bu (⊥ b)", "relative_intensity": 0, "raman_active": false, "kinetic_energy": "O 92%", "motion": "turns MoO₄ groups"}, {"frequency_cm-1": 146, "symmetry": "Au (∥ b)", "relative_intensity": 0, "raman_active": false, "kinetic_energy": "O 84%", "motion": "turns MoO₄ groups"}, {"frequency_cm-1": 150, "symmetry": "Ag", "relative_intensity": null, "raman_active": true, "kinetic_energy": "O 77%", "motion": "turns MoO₄ groups"}, {"frequency_cm-1": 310, "symmetry": "Au (∥ b)", "relative_intensity": 2, "raman_active": false, "kinetic_energy": "O 85%", "motion": "bends MoO₄ groups"}, {"frequency_cm-1": 311, "symmetry": "Bg", "relative_intensity": null, "raman_active": true, "kinetic_energy": "O 99%", "motion": "bends MoO₄ groups"}, {"frequency_cm-1": 316, "symmetry": "Ag", "relative_intensity": null, "raman_active": true, "kinetic_energy": "O 100%", "motion": "bends MoO₄ groups"}, {"frequency_cm-1": 320, "symmetry": "Bu (⊥ b)", "relative_intensity": 8, "raman_active": false, "kinetic_energy": "O 85%, Mo 15%", "motion": "bends MoO₄ groups"}, {"frequency_cm-1": 327, "symmetry": "Au (∥ b)", "relative_intensity": 3, "raman_active": false, "kinetic_energy": "O 92%", "motion": "bends MoO₄ groups"}, {"frequency_cm-1": 333, "symmetry": "Bu (⊥ b)", "relative_intensity": 6, "raman_active": false, "kinetic_energy": "O 81%, Mo 19%", "motion": "bends MoO₄ groups"}, {"frequency_cm-1": 333, "symmetry": "Bg", "relative_intensity": null, "raman_active": true, "kinetic_energy": "O 81%, Mo 19%", "motion": "bends MoO₄ groups"}, {"frequency_cm-1": 340, "symmetry": "Ag", "relative_intensity": null, "raman_active": true, "kinetic_energy": "O 84%, Mo 16%", "motion": "bends MoO₄ groups"}, {"frequency_cm-1": 343, "symmetry": "Bu (⊥ b)", "relative_intensity": 0, "raman_active": false, "kinetic_energy": "O 99%", "motion": "bends MoO₄ groups"}, {"frequency_cm-1": 364, "symmetry": "Ag", "relative_intensity": null, "raman_active": true, "kinetic_energy": "O 86%", "motion": "bends MoO₄ groups"}, {"frequency_cm-1": 826, "symmetry": "Ag", "relative_intensity": null, "raman_active": true, "kinetic_energy": "O 79%, Mo 21%", "motion": "stretches Mo–O antisymmetrically"}, {"frequency_cm-1": 827, "symmetry": "Bu (⊥ b)", "relative_intensity": 94, "raman_active": false, "kinetic_energy": "O 80%, Mo 20%", "motion": "stretches Mo–O antisymmetrically"}, {"frequency_cm-1": 832, "symmetry": "Bg", "relative_intensity": null, "raman_active": true, "kinetic_energy": "O 79%, Mo 21%", "motion": "stretches Mo–O antisymmetrically"}, {"frequency_cm-1": 832, "symmetry": "Au (∥ b)", "relative_intensity": 100, "raman_active": false, "kinetic_energy": "O 79%, Mo 21%", "motion": "stretches Mo–O antisymmetrically"}, {"frequency_cm-1": 839, "symmetry": "Bu (⊥ b)", "relative_intensity": 96, "raman_active": false, "kinetic_energy": "O 78%, Mo 22%", "motion": "stretches Mo–O antisymmetrically"}, {"frequency_cm-1": 851, "symmetry": "Ag", "relative_intensity": null, "raman_active": true, "kinetic_energy": "O 79%, Mo 21%", "motion": "stretches Mo–O antisymmetrically"}, {"frequency_cm-1": 905, "symmetry": "Bu (⊥ b)", "relative_intensity": 0, "raman_active": false, "kinetic_energy": "O 100%", "motion": "stretches Mo–O symmetrically"}, {"frequency_cm-1": 906, "symmetry": "Ag", "relative_intensity": null, "raman_active": true, "kinetic_energy": "O 100%", "motion": "stretches Mo–O symmetrically"}]}, "ground_state": {"method": "r²SCAN", "program": "dft", "energy_above_hull_meV_per_atom": 0, "magnetic_order": "none"}, "notes_on_the_results": {"notes": ["The second strongest line, at 839 cm⁻¹, is 96% as strong as the strongest, so a small error could make them change places.", "The Born charges, as means over directions and each element's atoms, are 1.29 for Rb, 3.27 for Mo and −1.46 for O. A line's dipole needn't follow from the mean Born charges, since their principal values run from −2.73 to −0.76 for O."]}, "run_times": {"this_property": ["r²SCAN DFPT Γ-point phonons, permittivity and Born charges with their ground state (14 atoms, 36 k-points, further k-points of its own for the field's response): 25 s on 16 vCPUs (AMD EPYC)."]}}